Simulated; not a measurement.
{"property": "migration barrier of a dopant or an impurity", "host": "ZnO", "host_structure": "wurtzite", "guest": "Pt", "defect": "interstitial Pt", "charge": 0, "unpaired_electrons": 0, "choice_of_charge": "A rough first look in r²SCAN tried the charges +2, +1 and 0. This one was taken as the lowest of those over part of the gap. It needn't be the stable one at a given Fermi level.", "definition": "The highest point of the lowest path that was found on which the guest can travel without end in at least one direction, counted from the defect's lowest form (a form is a relaxed local minimum), at a fixed charge and spin. As for diffusion in equilibrium, the path needn't pass through that form, though a guest that starts there has to get out of it first. The guest may take a host atom's site while that atom stays beside it (within 3.3 Å for the lowest form, unless the path has a lower one, and about 4.7 Å on the way, or 0.3 Å more in the larger cell). It leaves out the energy to form the defect, and any trapping at others.", "method": "Plane-wave PAW DFT in our DFT code, on the host's r²SCAN lattice, with the supercell fixed and all atoms free. Forms were relaxed from many starts and joined by climbing-image elastic bands, in r²SCAN at 420 eV, in 96 sites with one mean-value k-point. The search then went on from its low forms and hops in 300 sites with one mean-value k-point. In all it took 99 relaxations and 78 bands in r²SCAN. r²SCAN's barrier is from single points on the deciding structures, at 520 eV with 2×2×2 k-points. HSE06's adds to each of those the change from r²SCAN to HSE06 in the 96-site cell, where both relaxed the forms and the bands. HSE06 had no search of its own. The barrier has no spin polarisation. Single points at 420 eV, with the searches' k-points, then tested the lowest form and the highest saddle against r²SCAN's triplet and, if that lay under 2.5 eV above, against a start with opposite spins. Warnings about magnetism can come from those. There is no zero-point, thermal, spin–orbit or added dispersion term.", "known_errors": "Against measured barriers of interstitials, r²SCAN missed 13 in covalent semiconductors, mostly silicon, by 0.11 eV on average (at worst 0.75 too low); 5 of H, Li and He in TiO₂, SnO₂ and In₂O₃ by 0.42 eV on average (at worst 1.15 too low); and 10 loosely measured ones, most in nitrides, by 0.43 eV on average (at worst 1.15 too low). HSE06 did about as well. None was of a halogen or in HfO₂, ZrO₂ or Al₂O₃, and a measured barrier can include trapping or be along a harder direction. The search can miss a lower form or path. A second one, with other random starts and twice the effort, moved 3 of 97 barriers by over 0.1 eV. VASP, on the same structures, came within 0.02 eV of 18 r²SCAN barriers of closed-shell defects in hosts with a gap, on average, and 0.11 at worst.", "migration_barrier_eV": {"r2SCAN": 1.29, "HSE06": 1.38}, "r2SCAN_barrier_is_for_travel": "within the (0 0 1) plane", "directions": {"about": "These are r²SCAN's as relaxed, and those by extent count from form A. Directions and planes are in the conventional cell, and stand for their equivalents, which together may span more dimensions than one path does. All but the lowest had a lighter search, and so are upper bounds.", "r2SCAN_barriers_by_extent_of_travel_eV": {"within the (0 0 1) plane": 1.3, "in all three dimensions": 1.34}}, "path": {"about": "Structures and energies here are r²SCAN's as relaxed, before the final single points, and energies count from form A. A letter stands for all of a form's copies by symmetry, and a hop may be taken either way. Up to five of the lowest forms are listed, with those on the path. Other atoms than those named may lie well off their sites.", "forms": {"A": {"r2SCAN_energy_eV": 0.0, "is": "Pt between the sites. Nearest to the guest are 2 O at 2.03 Å and 1 Zn at 2.32 Å."}, "B": {"r2SCAN_energy_eV": 0.08, "is": "Pt between the sites, with a displaced Zn atom 2.3 Å from it. Nearest to the guest are 2 O at 2.01 to 2.03 Å and 2 Zn at 2.34 to 2.47 Å."}, "C": {"r2SCAN_energy_eV": 0.3, "is": "Pt between the sites, with a displaced Zn atom 2.4 Å from it. Nearest to the guest are 2 O at 2.00 to 2.04 Å and 2 Zn at 2.37 to 2.43 Å."}}, "hops": [{"hop": 1, "between": ["A", "B"], "largest_moves": "Pt by 1.6 Å and Zn by 1.1 Å", "r2SCAN_energies_along_it_eV": [0.01, 0.17, 0.76, 1.3, 0.66, 0.2, 0.08], "is_the_highest": true, "its_moments_or_occupations_change_on_the_way": true}, {"hop": 2, "between": ["A", "A"], "largest_moves": "Pt by 1.2 Å", "r2SCAN_energies_along_it_eV": [0.01, 0.15, 0.72, 1.23, 0.61, 0.15, 0.01]}], "a_sequence_of_hops_that_repeats": [1, 1, 2], "at_the_highest_saddle": "Nearest to the guest are 1 O at 1.93 Å and 2 Zn at 2.36 to 2.39 Å."}, "r2SCAN_as_relaxed_by_sites_in_the_supercell_eV": {"96": 1.24, "300": 1.3, "96, for the larger cell's form and saddle": 1.19}, "structures": {"about": "The cells are the host's r²SCAN ones. The atoms are those within 4.5 Å of the guest, in Å from it, as r²SCAN relaxed them. The saddle needn't lie beside the lowest form.", "space_group": "P6_3mc (186)", "conventional_cell_ang": [[3.235, 0.0, 0.0], [-1.618, 2.802, 0.0], [0.0, 0.0, 5.211]], "supercell_ang": [[0.0, 0.0, -15.634], [8.088, -14.008, 0.0], [-8.088, -14.008, 0.0]], "lowest_form": ["Pt 0.00 0.00 0.00", "O -1.04 1.74 -0.08", "O 0.98 -1.77 -0.08", "Zn 1.69 0.98 1.25", "Zn -0.77 -2.34 0.76", "Zn -2.41 0.50 0.76", "Zn 1.00 -1.29 -2.05", "Zn -0.61 1.51 -2.05", "O -2.41 -1.39 0.07", "O 1.07 0.62 -2.68", "Zn -2.24 -1.29 -1.91", "O 1.15 0.66 3.02", "O 2.94 1.69 0.07", "O -0.65 -2.23 -2.59", "O -2.26 0.56 -2.59", "Zn 2.62 1.51 -1.89", "Zn 2.66 -2.27 0.71", "Zn -0.63 3.44 0.71", "O -2.25 0.57 2.72", "O -0.63 -2.24 2.72", "Zn 0.98 -1.30 3.31", "Zn -0.63 1.50 3.31", "O -3.95 1.50 0.08", "O -0.67 -4.17 0.08", "Zn -2.26 -1.31 3.32", "O 2.65 -2.23 -2.57", "O -0.60 3.41 -2.57", "O 2.62 -2.20 2.69", "O -0.59 3.37 2.68", "O 4.24 -1.27 0.08", "O 1.02 4.31 0.08"], "highest_saddle": ["Pt 0.00 0.00 0.00", "O -1.50 0.20 1.20", "Zn 1.23 -1.55 1.29", "Zn -0.97 -0.17 -2.18", "O 2.49 -0.24 0.31", "Zn -0.91 2.10 1.18", "O 0.79 -1.14 -2.37", "Zn 2.39 -0.18 -1.69", "O 0.76 2.82 0.40", "Zn 2.27 1.65 0.98", "Zn 0.67 2.58 -1.57", "O -0.94 1.78 -2.40", "Zn -2.73 -1.23 1.09", "O 0.82 -3.18 0.37", "O 0.78 -1.16 3.11", "Zn 0.73 -2.95 -1.60", "Zn -0.95 -0.12 3.35", "O 2.32 1.70 -2.25", "O -2.60 -1.15 -2.37", "O -0.86 1.88 3.15", "O -2.56 2.76 0.33", "O -2.51 -3.01 0.36", "Zn -2.52 2.65 -1.63", "O 2.34 1.69 2.96", "Zn -0.89 -3.93 1.01", "Zn -2.51 -2.97 -1.62", "O -2.62 -1.20 3.10", "O -4.23 -0.19 0.33", "Zn 2.37 -0.14 3.66", "Zn 4.10 -1.15 1.00", "Zn -4.15 -0.17 -1.63", "Zn -4.06 1.67 0.98"]}, "warnings_in_any_run_including_those_set_aside": {"cutoff_below_recommended": "The cutoff of 420 eV is below the recommended 500 eV.", "neb_electronic_states": "The barrier may be based on energies from two different electronic states.", "neb_end_point": "The last end point is at least 0.240 eV higher than another geometry on the same side of the energy maximum, so the barrier from this end point is underestimated.", "lost_moment": "An atom or the cell lost its initial magnetic moment."}, "run_times": ["a first look at one charge, with several r²SCAN relaxations side by side, in our DFT code (97 atoms): 313 s on 16 vCPUs (AMD EPYC).", "a stretch of the search, which is many r²SCAN relaxations and elastic bands, in our DFT code, 5 runs (97 to 301 atoms): 1,055 to 7,237 s each on 16 vCPUs (AMD EPYC).", "r²SCAN single point, in our DFT code, 2 runs (97 atoms): 24 to 28 s each on 16 vCPUs (AMD EPYC).", "r²SCAN single point, at the higher cutoff and on the finer mesh, in our DFT code, 6 runs (301 atoms): 394 to 568 s each on 16 vCPUs (AMD EPYC).", "relaxations in r²SCAN and then in HSE06, in our DFT code, 2 runs (97 atoms): 120 to 122 s each on 16 vCPUs (AMD EPYC).", "elastic bands in r²SCAN and then in HSE06, with their ends' relaxations, in our DFT code, 4 runs (97 atoms): 399 to 692 s each on 16 vCPUs (AMD EPYC).", "HSE06 single point, in our DFT code (97 atoms): 85 s on 16 vCPUs (AMD EPYC).", "r²SCAN single points that test a closed shell against spin-polarised states, in our DFT code (301 atoms): 816 s on 16 vCPUs (AMD EPYC).", "r²SCAN and HSE06 single points that test a closed shell against spin-polarised states, in our DFT code, 2 runs (97 atoms): 490 to 507 s each on 16 vCPUs (AMD EPYC)."]}